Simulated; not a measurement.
{"formula": "GdScO3", "space_group": "Imma", "property": "Mössbauer parameters", "of": {"nucleus": "155Gd"}, "method": {"name": "r²SCAN", "program": "dft", "known_error": "In our tests its isomer shifts missed 17 measured ones by 0.02 mm/s on average, of a range of 0.7."}, "notes": ["The parameters are for atoms at rest. Velocities are for the γ ray of 86.5 keV. The coupling is eQVzz, for the ground level's tabulated quadrupole moment Q of +1270 mb (Stone, IAEA, INDC(NDS)-0833, 2021).", "The isomer shift is against a source in SmPd₃, from the density at the nucleus by a straight line that is fitted to the measured shifts of 17 sites. Thirteen of those sites are in closely related silicides, and none is in an oxide. In our tests on three metals, Vzz was 0.4 to 1.6 times the measured one.", "Spin–orbit coupling is left out, which can move the gradients at and beside Gd. In our tests it moved some heavy elements' by next to nothing, and Bi's in Bi₂Se₃ by over half.", "The gradients are those of the magnetic state, whose order, uneven filling of the orbitals or slight distortion can give a site a gradient or an asymmetry that the structure's symmetry forbids.", "The remaining notes are on the crystal's structure and ground state.", "The gap in r²SCAN is typically 20 to 30% too narrow, by our tests.", "r²SCAN can choose the wrong magnetic order, or give one to a crystal that really has none."], "values": {"sites": {"Gd": {"isomer_shift_mm_per_s": 0.55, "quadrupole_coupling_mm_per_s": -8.82, "Vzz_1e21_V_per_m2": -20.0, "asymmetry": 0.63, "Vzz_axis": "along c (towards a neighbouring O)"}}}, "structure": {"cell": {"a": 5.622, "b": 8.094, "c": 5.574}, "sites": [["Gd", "4e", 0, 0.25, 0.4702], ["Sc", "4a", 0, 0, 0], ["O", "4e", 0, 0.25, 0.8724], ["O", "8g", 0.25, 0.0737, 0.25]], "relaxed_in": "r²SCAN", "starting_structure": "a calculated one from the Open Quantum Materials Database"}, "ground_state": {"method": "r²SCAN", "program": "dft", "energy_above_hull_meV_per_atom": 54, "magnetic_order": "antiferromagnetic"}, "notes_on_the_results": {"notes": ["No hyperfine field is given, since in our tests at Eu and Gd its contact part was 3 to 8 times the whole measured field.", "The remaining notes are on the crystal's structure and ground state.", "The crystal lies 54 meV per atom above another structure of this formula, a measured one (COD 1539552) in space group Pnma."]}, "run_times": {"this_property": ["r²SCAN single point with electric field gradients (10 atoms, 300 k-points, spin-polarised): 57 s on 4 vCPUs (AMD EPYC)."]}}